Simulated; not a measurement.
{"formula": "Y3O3S", "space_group": "R-3", "property": "Seebeck coefficient against doping and temperature", "of": {"carriers": "holes"}, "method": {"name": "Boltzmann equation at a constant relaxation time, on r²SCAN's bands with spin–orbit coupling", "program": "The DFT code and BoltzTraP2 26.3.1", "known_error": "In our tests on 18 doped crystals with gaps under 1 eV in r²SCAN, it missed 76 measured coefficients by 24 μV/K in the median, and nine in ten by under 100."}, "notes": ["BoltzTraP2 interpolated the bands from 208 k-points that symmetry leaves distinct, and misses further points near the edges by about 1 meV.", "Each mass is that of one parabolic band with as many holes and the same conductivity or Seebeck coefficient. Those are of the holes alone, and count the undoped crystal's own among them.", "The values without an axis are for grains of all orientations side by side.", "While one sign of carrier conducts, the coefficient depends on how the relaxation time changes with energy, and not on its length. The second set of values has scattering in proportion to the density of states, which in doped crystals missed measurements by more, nearly always falling short, and sometimes had the wrong sign.", "Doping only moves the Fermi level in the static crystal's bands, which is crude at 10²¹ per cm³. Phonon drag and polarons are left out, and whether the crystal can be so doped or so heated isn't calculated."], "caution": "Some of these results are doubtful; see the notes after them.", "structure": {"cell": {"a": 6.538, "c": 19.648}, "sites": [["Y", "18f", -0.0003, 0.3337, 0.427], ["O", "18f", 0.0009, 0.6695, 0.1228], ["S", "6c", 0, 0, 0.3332]], "relaxed_in": "r²SCAN", "starting_structure": "a calculated one from the Alexandria database"}, "values": {"net_doping_per_cm3": [1e+18, 1e+19, 1e+20, 1e+21], "seebeck_coefficient_microvolt_per_K": {"300 K": [763, 564, 366, 166], "600 K": [780, 598, 400, 197], "900 K": [-300, 466, 409, 206]}, "seebeck_coefficient_with_scattering_by_density_of_states_microvolt_per_K": {"300 K": [790, 592, 396, 217], "600 K": [607, 661, 465, 265], "900 K": [-501, 23, 462, 270]}, "seebeck_coefficient_by_axis_microvolt_per_K": {"a": {"300 K": [763, 565, 366, 167], "600 K": [782, 600, 401, 199], "900 K": [-293, 472, 410, 207]}, "c": {"300 K": [760, 562, 363, 162], "600 K": [768, 591, 392, 188], "900 K": [-331, 438, 402, 200]}}, "conductivity_over_relaxation_time_1e18_per_ohm_m_s": {"300 K": [0.0076, 0.076, 0.75, 7.0], "600 K": [0.0064, 0.063, 0.63, 6.0], "900 K": [0.045, 0.064, 0.57, 5.4]}, "conductivity_over_relaxation_time_by_axis_1e18_per_ohm_m_s": {"a": {"300 K": [0.0094, 0.094, 0.93, 8.6], "600 K": [0.0079, 0.078, 0.78, 7.5], "900 K": [0.054, 0.08, 0.71, 6.8]}, "c": {"300 K": [0.004, 0.04, 0.4, 3.7], "600 K": [0.0033, 0.032, 0.32, 3.0], "900 K": [0.025, 0.032, 0.28, 2.6]}}, "undoped_seebeck_coefficient_microvolt_per_K": {"600 K": -593, "900 K": -423}, "undoped_seebeck_coefficient_with_scattering_by_density_of_states_microvolt_per_K": {"600 K": -746, "900 K": -498}, "undoped_seebeck_coefficient_by_axis_microvolt_per_K": {"a": {"600 K": -584, "900 K": -420}, "c": {"600 K": -625, "900 K": -434}}, "undoped_conductivity_over_relaxation_time_1e18_per_ohm_m_s": {"600 K": 0.0017, "900 K": 0.056}, "undoped_conductivity_over_relaxation_time_by_axis_1e18_per_ohm_m_s": {"a": {"600 K": 0.002, "900 K": 0.067}, "c": {"600 K": 0.0011, "900 K": 0.032}}, "undoped_carriers_of_each_sign_per_cm3": {"600 K": 3.7e+16, "900 K": 1.4e+18}, "fermi_level_below_the_valence_band_top_eV": {"300 K": [-0.18, -0.12, -0.06, 0.01], "600 K": [-0.39, -0.28, -0.16, -0.02], "900 K": [-0.56, -0.44, -0.26, -0.06]}, "conductivity_mass_in_electron_masses": {"300 K": [3.7, 3.7, 3.7, 4.0], "600 K": [4.5, 4.5, 4.5, 4.7], "900 K": [5.0, 5.0, 5.0, 5.2]}, "seebeck_mass_in_electron_masses": {"300 K": [8.1, 8.0, 8.0, 7.1], "600 K": [5.2, 5.2, 5.2, 4.7], "900 K": [3.8, 3.8, 3.8, 3.4]}, "highest_power_factor_over_relaxation_time_1e10_W_per_m_K2_s": {"300 K": 20, "600 K": 23, "900 K": 23}, "doping_at_that_power_factor_per_cm3": {"300 K": 8e+20, "600 K": 1e+21, "900 K": 1e+21}, "seebeck_coefficient_at_that_power_factor_microvolt_per_K": {"300 K": 186, "600 K": 197, "900 K": 206}, "gap_of_these_bands_eV": 0.94}, "ground_state": {"method": "r²SCAN", "program": "dft", "energy_above_hull_meV_per_atom": 28, "magnetic_order": "none"}, "notes_on_the_results": {"notes": ["The undoped crystal's own electrons and holes change the coefficient by 10 μV/K or more up to 10¹⁸ per cm³ at 600 K and up to 10¹⁹ at 900 K, and the second set's often at heavier doping and lower temperature too. Those values, of which some even have their sign reversed, hang on the gap, and on giving electrons and holes the same relaxation time. r²SCAN usually makes a gap too narrow. HSE06 gives these bands a gap of 1.39 eV.", "The bands have a gap of 0.94 eV, against a gap of 0.94 eV without spin–orbit coupling.", "Within 0.3 eV of their top, the valence bands have maxima at a point near k = (0.43, −0.06, 1.19) (6 valleys). Here k is in the reciprocal axes of the conventional cell. Valleys with a barrier of under 15 meV between them count as one.", "The undoped values hang on the gap, and the coefficient above all on the assumption that electrons and holes have the same relaxation time. At 600 K they hold only for a perfect crystal, since a real one's defects can outnumber so few carriers. At 600 K the coefficient can be tens of μV/K off, since the sums count no state over 18 kT from the Fermi level. At 300 K the gap is too wide for the sums to give them.", "The highest power factor is sought among the dopings of 10¹⁷ to 10²¹ per cm³ that give the coefficient the carriers' own sign, and leave the Fermi level within 0.5 eV of the gap. At 600 and 900 K it is still rising at one of those limits.", "The remaining notes are on the crystal's structure and ground state.", "At its size, the gap in r²SCAN is typically 20 to 40% too narrow, by our tests, and can be under half the real one."]}, "run_times": {"this_property": ["r²SCAN+SOC single point with band energies, 3 runs (14 atoms, 98 k-points): from 6 s (bands at 3 k-points) to 51 s (bands at 210 k-points) on 16 vCPUs, summing to 65 s.", "BoltzTraP2, band interpolation and Boltzmann transport (14 atoms, 5 bands, 208 irreducible k-points): 3 s on 4 vCPUs (Intel Xeon).", "BoltzTraP2, band interpolation and search for valleys (14 atoms, 5 bands, 208 irreducible k-points): 3 s on 4 vCPUs (Intel Xeon).", "Together these used 18 vCPU-minutes."]}}